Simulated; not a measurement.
{"formula": "FePO4", "space_group": "Pc", "property": "refractive index and optical absorption", "method": {"name": "r²SCAN+U by independent particles, moved to HSE06's gap, without excitons, local fields, phonons or spin–orbit coupling", "program": "dft", "known_error": "We have no test on magnets, and in our tests on 54 other crystals with direct gaps over 1.2 eV, it missed the refractive index measured below the gap by 3% on average."}, "notes": ["In a magnet one shift for all transitions is crude, and those within an ion's own shell, which colour many such crystals, are missing.", "The onsets share the error of HSE06's gap. In our tests on 44 magnetic insulators of 3d metals, HSE06 missed the measured gap, mostly an edge of absorption, by 0.7 eV on average, and was usually too wide.", "The remaining notes are on the crystal's structure and ground state.", "In our tests on oxides, the gap in r²SCAN with a U missed measured ones by 0.5 eV on average, and was about as often too wide as too narrow.", "r²SCAN+U can choose the wrong magnetic order, or give one to a crystal that really has none."], "caution": "The crystal's structure or ground state is in some doubt; see the notes after the results.", "structure": {"cell": {"a": 8.527, "b": 4.959, "c": 8.916, "beta": 94.17}, "sites": [["Fe", "2a", 0, 0.1074, 0], ["Fe", "2a", 0.4966, 0.3761, 0.2303], ["P", "2a", 0.3723, 0.1033, 0.5414], ["P", "2a", 0.8713, 0.3977, 0.3096], ["O", "2a", 0.2122, 0.0351, 0.04], ["O", "2a", 0.3792, 0.3266, 0.6605], ["O", "2a", 0.3954, 0.2239, 0.3872], ["O", "2a", 0.5005, 0.1095, 0.0805], ["O", "2a", 0.6998, 0.4914, 0.2877], ["O", "2a", 0.8879, 0.2043, 0.4444], ["O", "2a", 0.9191, 0.2544, 0.1687], ["O", "2a", 0.9767, 0.3549, 0.8407]], "relaxed_in": "r²SCAN+U (U = 2.5 eV on Fe)", "starting_structure": "a calculated one from the Alexandria database"}, "values": {"refractive_index_at_long_wavelengths": 1.64, "electronic_permittivity": 2.7, "refractive_index_at_589_nm": 1.68, "refractive_index_at_589_nm_by_polarisation": {"at 41° from c": 1.67, "at 45° from a": 1.69, "along b": 1.69}, "birefringence_at_long_wavelengths": 0.021, "birefringence_at_589_nm": 0.025, "abbe_number": 22, "onset_of_direct_absorption_at_1_per_μm_eV": 4.38, "onset_above_band_gap_eV": 0.02, "onset_of_direct_absorption_at_10_per_μm_eV": 4.44, "direct_absorption_at_589_nm_per_μm": 0, "efficiency_of_an_ideal_solar_cell_0.5_μm_thick_by_direct_absorption_percent": 0.0}, "measured": ["Measured on FePO4 (heterosite, Pnma): refractive index 1.89 (at 589 nm, middle principal value, natural mineral, may contain Mn).", "Measured on FePO4 (phase not stated): refractive index 1.75 (at 589 nm, middle principal value).", "Measured on FePO4 (heterosite, Pnma): refractive index 1.91 (at 589 nm, greatest principal value, natural mineral, may contain Mn).", "Measured on FePO4 (heterosite, Pnma): refractive index 1.86 (at 589 nm, least principal value, natural mineral, may contain Mn)."], "ground_state": {"method": "r²SCAN+U", "program": "dft", "energy_above_hull_meV_per_atom": 34, "magnetic_order": "antiferromagnetic"}, "notes_on_the_results": {"notes": ["Every transition is moved up by 1.20 eV, which makes the least direct gap 4.38 eV, as in HSE06. That is also its band gap, to within 0.02 eV.", "The transition across r²SCAN+U's least direct gap is weak: its Kane energy 2|p|²/m is 0.09 eV, as a mean over polarisations. Several states lie at each end, and the Kane energy is summed over those at one end. No transition at that point up to 3.0 eV higher has a mean Kane energy of 1 eV. But absorption is strong just above that gap, so the transition across the least direct gap doesn't describe the edge.", "Up to 11 eV, the mean ε₂, smoothed by 0.1 eV, has peaks of 3.1 at 5.2 eV and 1.4 at 6.9 eV.", "The remaining notes are on the crystal's structure and ground state.", "The crystal lies 34 meV per atom above another structure of this formula, one from the Materials Project in space group P-1.", "Another structure of this formula, a measured one (COD 1518115) in space group P3_121, lies 17 meV per atom below the crystal."]}, "run_times": {"this_property": ["HSE06 single point with band energies (48 atoms, 8 k-points, bands at 5 k-points, spin-polarised): 4.5 min on 32 vCPUs (Intel Xeon).", "r²SCAN+U single point with independent-particle optics (48 atoms, 60 k-points, 30-point k-mesh for the optics, 375 bands, k·p interpolation between the k-points, spin-polarised): 4.8 min on 16 vCPUs (Intel Xeon).", "r²SCAN+U single point with independent-particle optics (48 atoms, 60 k-points, 1 k-point for the optics, 118 empty bands, spin-polarised): 6.4 min on 16 vCPUs (Intel Xeon).", "Together these used 5.4 vCPU-hours."]}}